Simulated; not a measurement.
{"formula": "CaIn2SnO6", "space_group": "R3", "property": "lattice thermal conductivity", "of": {"temperature_K": 300}, "method": {"name": "the phonons' Boltzmann equation with three-phonon, four-phonon and isotope scattering, and wave-like tunnelling between branches, on forces from r²SCAN", "program": "The DFT code, phono3py 4.13 and FourPhonon 1.3, with our own scripts for the force constants", "known_error": "In our test of r²SCAN near 300 K on 44 crystals that are bonded in three dimensions, it lay typically 13% above single crystals' measured values and 50% above polycrystals', and one in ten was off by a factor of 2."}, "notes": ["The conductivity is a mean over directions, for the perfect lattice as it is at 0 K, whether or not that survives to this temperature.", "The force constants were fitted to the forces in 142 randomly displaced supercells, with Born charges found by perturbation theory with r²SCAN.", "The strongest bonds set the cubic forces' share, which says little of a loosely held atom.", "The carriers' medians are weighted by the heat that each mode carries, and that of the free path needn't be the product of the other two. These medians follow whichever modes still carry the heat, so more scattering can raise them.", "Branches are counted from the lowest at each wavevector.", "The phonons' mesh has 1,089 wavevectors, and a listed mode's share of the heat is that of all its equivalent wavevectors together. The modes nearest Γ also stand for the longer waves that the mesh misses, so their shares, and those of the lowest frequencies, depend on the mesh.", "Tunnelling between branches is in the conductivity, and is left out of the shares of the heat and of the medians.", "The crystal is taken as perfectly ordered, and any mixing of its elements on one kind of site, as in a solid solution, would usually lower the conductivity, and greatly if their masses differ widely.", "An element's sites are numbered in the order in which the structure lists them.", "Wavevectors q are in the reciprocal axes of the conventional cell.", "The values leave out spin–orbit coupling.", "The remaining notes are on the crystal's structure and ground state.", "The gap of an oxide of Zn, Cd, In or tetravalent Sn in r²SCAN is often half the real one."], "values": {"conductivity_W_per_m_K": 10, "conductivity_by_axis_W_per_m_K": {"a": 11, "b": 11, "c": 9.8}, "isotopically_pure_conductivity_W_per_m_K": 10, "conductivity_in_100_nm_grains_W_per_m_K": 5.4, "conductivity_by_axis_within_one_100_nm_grain_W_per_m_K": {"a": 5.5, "b": 5.5, "c": 5.1}, "frequency_below_which_heat_is_carried_in_100_nm_grains_cm-1": {"50%": 81, "90%": 186}, "percent_of_heat_by_the_lowest_three_branches_in_100_nm_grains": 76, "lattice_thermal_diffusivity_mm2_per_s": 4.1, "isochoric_heat_capacity_MJ_per_m3_K": 2.52, "heat_carriers": {"median_free_path_nm": 93, "median_speed_km_per_s": 3.1, "median_lifetime_ps": 23, "percent_of_heat_capacity_that_carries_half_the_heat": 0.56}, "frequency_below_which_heat_is_carried_cm-1": {"50%": 60, "90%": 138}, "percent_of_heat_by_frequency_cm-1": {"0 to 20": 3, "20 to 40": 19, "40 to 60": 27, "60 to 80": 19, "80 to 100": 15, "100 to 120": 5, "120 to 140": 3, "140 to 160": 2, "160 to 180": 1, "180 to 200": 2, "over 200": 4}, "percent_of_heat_by_branch": {"1": 23, "2": 34, "3": 30, "4": 1, "5": 2, "6": 2, "7 to 30": 8}, "modes_that_carry_the_most_heat": [{"branch": 3, "at": "q = (1/11, 0, 0)", "equivalent_wavevectors": 6, "frequency_cm-1": 42, "speed_km_per_s": 6.5, "lifetime_ps": 72, "percent_of_heat": 8.4}, {"branch": 2, "at": "q = (1/11, 0, 0)", "equivalent_wavevectors": 6, "frequency_cm-1": 22, "speed_km_per_s": 3.5, "lifetime_ps": 120, "percent_of_heat": 4.0}, {"branch": 2, "at": "q = (1/11, 0, 1/3)", "equivalent_wavevectors": 6, "frequency_cm-1": 32, "speed_km_per_s": 3.2, "lifetime_ps": 120, "percent_of_heat": 3.7}, {"branch": 3, "at": "q = (0, 0, 1/3)", "equivalent_wavevectors": 2, "frequency_cm-1": 44, "speed_km_per_s": 5.6, "lifetime_ps": 86, "percent_of_heat": 3.5}, {"branch": 1, "at": "q = (1/11, 0, 0)", "equivalent_wavevectors": 6, "frequency_cm-1": 20, "speed_km_per_s": 3.1, "lifetime_ps": 120, "percent_of_heat": 3.2}, {"branch": 3, "at": "q = (1/11, 0, 1/3)", "equivalent_wavevectors": 6, "frequency_cm-1": 60, "speed_km_per_s": 5.9, "lifetime_ps": 28, "percent_of_heat": 2.8}, {"branch": 1, "at": "q = (0, 1/11, 1/3)", "equivalent_wavevectors": 6, "frequency_cm-1": 31, "speed_km_per_s": 3.2, "lifetime_ps": 92, "percent_of_heat": 2.7}, {"branch": 3, "at": "q = (1/11, 1/11, 0)", "equivalent_wavevectors": 6, "frequency_cm-1": 71, "speed_km_per_s": 6.2, "lifetime_ps": 27, "percent_of_heat": 2.4}], "heat_capacity_weighted_anharmonic_linewidth_percent_of_frequency": 1.8, "cubic_forces_at_classical_thermal_displacements_percent_of_harmonic": 16, "four_phonon_percent_of_heat_carrying_phonons_scattering": 4, "tunnelling_percent_of_conductivity": 3}, "structure": {"cell": {"a": 5.53, "c": 14.744}, "sites": [["Ca", "3a", 0, 0, 0], ["In", "3a", 0, 0, 0.2156], ["In", "3a", 0, 0, 0.7206], ["Sn", "3a", 0, 0, 0.5128], ["O", "9b", 0.0118, 0.3579, 0.7827], ["O", "9b", 0.0635, 0.6897, 0.2755]], "relaxed_in": "r²SCAN", "starting_structure": "a calculated one from the Alexandria database"}, "ground_state": {"method": "r²SCAN", "program": "dft", "energy_above_hull_meV_per_atom": 35, "magnetic_order": "none"}, "notes_on_the_results": {"notes": ["The conductivity would be 4% higher without four-phonon scattering, and unchanged in the relaxation-time approximation.", "Our own correction for the longest sound waves, which phono3py's mesh samples poorly, gives 15% of the conductivity.", "The grains' walls are taken to scatter every phonon. The conductivity in grains includes 0.26 W/(m K) of tunnelling, which was calculated again with the walls' scattering added to the modes' widths. The values by axis within one grain include tunnelling.", "By the fitted force constants, the lowest optical mode at Γ is 136 cm⁻¹, moving the atoms mostly along c, with 67% of its kinetic energy on In (55% on In1 and 12% on In2) and 23% on Sn; and the lowest mode of the waves that double the cell, at q = (1/2, 0, 1/2), is 85 cm⁻¹, with 47% of its kinetic energy on In (26% on In2 and 20% on In1), 27% on Sn and 20% on O (14% on O2). A mode can be low because its atoms are heavy, so these shares needn't show which atom is held most loosely.", "A separate calculation of its harmonic spectrum, by frozen waves, found no imaginary mode at its own wavevectors."]}, "run_times": {"this_property": ["Drawing of randomly displaced supercells: 2 s on 4 vCPUs (AMD EPYC).", "r²SCAN single point, 116 runs: from 8 s (30 atoms, 12 k-points) to 28 s (40 atoms, 12 k-points) on 4 vCPUs (AMD EPYC), summing to 32 min.", "r²SCAN single point, 30 runs (50 atoms): from 6 s to 10 s (both of those: 9 k-points) on 16 vCPUs (AMD EPYC), summing to 4.0 min.", "r²SCAN DFPT permittivity and Born charges with their ground state (10 atoms, 5×5×5 k-mesh, further k-points of its own for the field's response): 21 s on 16 vCPUs (AMD EPYC).", "phono3py and FourPhonon, phonon Boltzmann transport with three-phonon scattering and randomly sampled four-phonon processes, after a fit of force constants to given forces (10 atoms, 1,089 three-phonon q-points): 4.8 min on 16 vCPUs (AMD EPYC).", "Together these used 4.6 vCPU-hours."]}}